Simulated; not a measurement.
{"subject": "Segregation of O to the coincidence interface of Cu(111) with two sheets of graphene", "series": ["Guests at the coincidence interface of Cu(111) with two sheets of graphene, in which the guest changes", "O at the interfaces of Cu (fcc), in which the other material or the faces that meet changes"], "method": "Plane-wave PAW r²SCAN+rVV10 in our DFT code, at a cutoff of 540 eV, with no spin–orbit coupling, zero-point energy or entropy. The periodic cell has 136 sites and one guest for every 0.66 nm² of the interface, 8.7 Å from its images. Its size is fixed, and its second interface, whose atoms are held, is 15.5 Å away across the Cu. The learned potential PET-MAD proposed forms at the interface from 56 starts. r²SCAN+rVV10 relaxed 10 of those forms, mostly the likeliest to be lowest. The perfect crystal, in a cell of 108 sites, was searched likewise. The starts had the guest both on sites and in holes, and an atom that it replaces goes to the perfect crystal. A guest beside a vacancy wasn't tried, and a large one may lie lower there. Nor was it tried on the sites of the C or inside that, where it may lie lower. Relaxations ran to 0.015 eV/Å, looser than the program's default, on 6 k-points with a Gaussian smearing of 0.25 eV. Each energy is a single point on 36 k-points, at a smearing of 0.15 eV, with a search for lower electronic states, extrapolated to no smearing. In those the program solves a few k-points and interpolates to the rest, which isn't its default, and the search's trials take a coarser mesh. The other cells' meshes are about as dense. The other methods are such single points on r²SCAN+rVV10's lowest structures, scaled to their own volume of Cu: rev-vdW-DF2 (510 eV, lengths × 1.0138) and RPBE+D4 (510 eV, lengths × 0.998). Neighbours are an element's atoms up to 1.25 times as far as its nearest. A segregation energy is a form's energy less that of the guest's lowest form in the perfect crystal, so a negative one means that the interface binds it. Whether the guest would dissolve or precipitate isn't tested.", "known_errors": "In our tests on 6 cases at interfaces, twice the area moved the lowest segregation energy by 0.04 eV on average (8% of the mean size, and at most 0.11 eV), and the change in the work of separation by 0.07 eV on average (8% of the mean size, and at most 0.18 eV). Harder searches on other potentials found a form over 0.05 eV lower, in the bulk or at the interface, in none of 20 random cases, and on the faces in 4 of 20. None of those tests had a compound wire or SiO2. ", "lab_check": "Too few measurements could be compared to pass or fail our segregation energies at interfaces. Against the only one, a loosely measured enthalpy at Al's interface with Al₂O₃, r²SCAN bound the guest too weakly, by 57% of the measured size.", "clean_interface": {"method": "r²SCAN+rVV10", "surface_cells_of_wire_and_partner": [12, 13], "angle_between_their_shortest_lattice_vectors_deg": 16.1, "wire_strain_percent": 0, "partner_principal_strains_percent": [-1.5, -1.5], "wire_thickness_A": 15.5, "partner_thickness_A": 6.6, "wire_atoms_in_a_full_layer": 12, "wire_atoms_added_at_the_interface": 0, "wires_outer_layers": [{"atoms": 12, "spacing_from_the_partners_first_layer_A": 3.26}], "pairs_across_the_interface": {"Cu-C": {"shortest_A": 3.28}}, "work_of_separation_J_m2": 0.49, "work_of_parting_one_layer_within_the_wire_J_m2": 3.25, "found_by": "learned potentials' searches over translations and the number of the wire's atoms, with the lowest forms relaxed in r²SCAN+rVV10. The orientation and termination were chosen, and the interface was kept sharp."}, "in_the_perfect_crystal": [{"form": "interstitial", "r²SCAN+rVV10": {"nearest_site_of_the_clean_cell_A": 1.78, "guest_to_neighbours_A": {"Cu": [1.96, 1.96, 1.96, 1.96, 1.96, 1.96]}, "guest_Voronoi_volume_A3": 7.5, "largest_move_of_the_host_A": 0.18, "guest_Bader_charge_e": -1.17}}, {"form": "in place of Cu", "r²SCAN+rVV10": {"site_without_the_guest": {"neighbours": "12 Cu at a mean 2.52 Å", "Voronoi_volume_A3": 11.3}, "guest_off_that_site_A": 0.93, "guest_to_neighbours_A": {"Cu": [2.0, 2.01, 2.01, 2.01]}, "guest_Voronoi_volume_A3": 10.7, "largest_move_of_the_host_A": 0.06, "guest_Bader_charge_e": -1.05, "above_the_lowest_eV": 0.29}}], "at_the_interface": [{"form": "interstitial, 0.7 Å from the plane", "such_places_per_nm2": 1.52, "r²SCAN+rVV10": {"nearest_site_of_the_clean_cell_A": 1.74, "guest_to_neighbours_A": {"Cu": [1.85, 1.86, 1.86], "C": [2.47, 2.77, 2.79, 2.85]}, "guest_Voronoi_volume_A3": 11.7, "largest_move_of_the_host_A": 0.2, "guest_Bader_charge_e": -1.04, "segregation_energy_eV": -1.73}}, {"form": "interstitial, 0.7 Å from the plane", "such_places_per_nm2": 4.56, "r²SCAN+rVV10": {"nearest_site_of_the_clean_cell_A": 1.73, "guest_to_neighbours_A": {"Cu": [1.85, 1.85, 1.86], "C": [2.53, 2.73, 2.73, 3.07, 3.07, 3.11]}, "guest_Voronoi_volume_A3": 11.7, "largest_move_of_the_host_A": 0.19, "guest_Bader_charge_e": -1.04, "segregation_energy_eV": -1.72}}, {"form": "interstitial, 0.7 Å from the plane", "such_places_per_nm2": 4.56, "r²SCAN+rVV10": {"nearest_site_of_the_clean_cell_A": 1.71, "guest_to_neighbours_A": {"Cu": [1.85, 1.85, 1.86], "C": [2.54, 2.58, 2.99, 3.01, 3.05, 3.08]}, "guest_Voronoi_volume_A3": 11.8, "largest_move_of_the_host_A": 0.18, "guest_Bader_charge_e": -1.04, "segregation_energy_eV": -1.72}}, {"form": "interstitial, 0.7 Å from the plane", "such_places_per_nm2": 4.56, "r²SCAN+rVV10": {"nearest_site_of_the_clean_cell_A": 1.73, "guest_to_neighbours_A": {"Cu": [1.85, 1.86, 1.86]}, "guest_Voronoi_volume_A3": 11.7, "largest_move_of_the_host_A": 0.2, "guest_Bader_charge_e": -1.04, "segregation_energy_eV": -1.71}}, {"form": "interstitial, 0.7 Å from the plane", "such_places_per_nm2": 1.52, "r²SCAN+rVV10": {"nearest_site_of_the_clean_cell_A": 1.73, "guest_to_neighbours_A": {"Cu": [1.85, 1.86, 1.86]}, "guest_Voronoi_volume_A3": 11.5, "largest_move_of_the_host_A": 0.18, "guest_Bader_charge_e": -1.04, "segregation_energy_eV": -1.71}}, {"form": "interstitial, 0.7 Å from the plane", "such_places_per_nm2": 1.52, "r²SCAN+rVV10": {"nearest_site_of_the_clean_cell_A": 1.73, "guest_to_neighbours_A": {"Cu": [1.85, 1.86, 1.86], "C": [2.48, 2.75, 2.84, 2.84]}, "guest_Voronoi_volume_A3": 11.9, "largest_move_of_the_host_A": 0.22, "guest_Bader_charge_e": -1.04, "segregation_energy_eV": -1.7}}], "lowest_form": {"segregation_energy_eV": {"r²SCAN+rVV10": -1.73, "rev-vdW-DF2": -1.58, "RPBE+D4": -1.94}, "agreement": "The methods agree on the sign. In r²SCAN+rVV10, rev-vdW-DF2 and RPBE+D4 the interface binds the guest. They span 0.36 eV, or 19% of the largest.", "second_code": "On the same structures and the relaxations' k-points, VASP's r²SCAN+rVV10 differs from our DFT code's by +0.020 eV, or 1.2% of the value."}, "cohesion": {"method": "The cell is parted between its two materials by 13 Å of vacuum, with a dipole correction, and relaxed. The change in the work of separation is the guest's energy on the faces less that in its lowest form at the interface (Rice and Wang's measure), so a positive one strengthens it and a negative one embrittles it. This is ideal brittle parting, with no plasticity, and it matters only as far as the guest gathers there. r²SCAN+rVV10 relaxed 3 of the potential's forms on the faces. The two materials stay joined at the cell's second interface.", "lab_check": "This sort missed its lab check, of the sign of a guest's effect on adhesion. With the guest in the lowest form that counted on either face, r²SCAN (in some cases r²SCAN+rVV10) had the right sign in 12 of 13 cases where it lowers a measured adhesion, and in 6 of 11 where it raises one (3 of 11 before we found values on oxides' faces unsound, and stopped counting them). With the guest kept on the wire's face those were 9 of 13 and 9 of 11. Most of the measurements are loose, and a bare face can be far more reactive than a real one.", "with_the_guest_on_the_face_of_the_wire": {"form": "added, 1.2 Å beyond the outermost plane of the face of Cu", "r²SCAN+rVV10": {"guest_to_neighbours_A": {"Cu": [1.87, 1.87, 1.87]}, "largest_move_of_the_host_A": 0.22, "guest_Bader_charge_e": -1.0, "change_in_work_function_eV": 0.28, "segregation_energy_eV": -1.91}, "change_in_work_of_separation_eV_per_guest": {"r²SCAN+rVV10": -0.18, "rev-vdW-DF2": -0.14, "RPBE+D4": -0.31}, "at_this_coverage": {"r²SCAN+rVV10": {"J_m2": -0.04, "percent_of_the_clean_work": -8.9}}, "agreement": "The methods agree on the sign. In r²SCAN+rVV10, rev-vdW-DF2 and RPBE+D4 it lowers the work of separation of the interface. They span 0.17 eV, or 55% of the largest."}, "with_the_guest_on_the_face_of_the_other_material": {"form": "added, 1.7 Å beyond the outermost plane of the face of C", "r²SCAN+rVV10": {"guest_to_neighbours_A": {"C": [1.45, 1.45]}, "largest_move_of_the_host_A": 0.45, "guest_Bader_charge_e": -0.85, "change_in_work_function_eV": 0.65, "segregation_energy_eV": 1.15}, "change_in_work_of_separation_eV_per_guest": {"r²SCAN+rVV10": 2.88, "rev-vdW-DF2": 2.62, "RPBE+D4": 2.51}, "at_this_coverage": {"r²SCAN+rVV10": {"J_m2": 0.7, "percent_of_the_clean_work": 143.0}}, "agreement": "The methods agree on the sign. In r²SCAN+rVV10, rev-vdW-DF2 and RPBE+D4 it raises the work of this parting, which isn't the easiest. They span 0.37 eV, or 13% of the largest."}}, "structure": {"about": "The lowest form at the interface, relaxed in r²SCAN+rVV10, in Å, from the guest outwards. The interface is normal to z.", "cell": [[7.552, 4.36, 0.0], [-7.552, 4.36, 0.0], [0.0, 0.0, 22.1]], "atoms": "O 0.00 0.00 0.00; Cu 1.36 0.78 -0.99; Cu -1.37 0.78 -0.98; Cu -0.01 -1.57 -0.98; C -0.11 -0.01 2.47; C 0.86 -1.02 2.43; C 0.28 1.33 2.43; C -1.46 -0.35 2.42; Cu -0.01 2.93 -1.02; Cu 2.53 -1.47 -1.02; Cu -2.55 -1.47 -1.02; C 2.21 -0.68 2.36; C 1.63 1.66 2.37; Cu -0.01 1.44 -3.04; Cu 1.25 -0.73 -3.04; Cu -1.26 -0.73 -3.04; C 0.47 -2.36 2.37; C -0.69 2.33 2.36; C -1.85 -1.69 2.35; C -2.43 0.66 2.36; C 2.60 0.66 2.34; C -0.88 -2.69 2.34; C -2.04 2.00 2.34; Cu 3.80 0.73 -1.00; Cu -3.81 0.73 -1.00; Cu 2.52 1.45 -3.02; Cu -2.53 1.45 -3.02; Cu -0.01 -2.92 -3.02; C 3.18 -1.69 2.31; C 2.02 3.01 2.32; C 1.44 -3.37 2.31; C -0.30 3.68 2.31; C -3.21 -2.02 2.31; C -3.79 0.32 2.31; C 3.96 0.99 2.30; C -4.18 -1.02 2.31; Cu 3.76 -0.72 -3.04; Cu 1.26 3.62 -3.04; Cu -1.27 3.61 -3.04; Cu 2.50 -2.91 -3.04; Cu -2.51 -2.91 -3.04; Cu -3.77 -0.72 -3.04; Cu -0.01 -0.01 -5.08; C 4.54 -1.35 2.29; Cu 5.01 -1.44 -1.00; Cu -5.02 -1.44 -1.00; C 4.93 -0.01 2.29; C -4.75 1.33 2.31; C -0.01 -0.01 5.60; Cu 1.25 2.17 -5.08; Cu 2.51 0.00 -5.08; Cu -1.27 2.17 -5.08; Cu 1.25 -2.19 -5.08; Cu -2.52 0.00 -5.08; Cu -1.26 -2.19 -5.08; C 1.35 0.33 5.60; C -0.98 1.00 5.60; C -0.40 -1.35 5.60; C 1.73 1.67 5.60; C -0.59 2.34 5.60; C 2.32 -0.68 5.60; C -2.33 0.66 5.60; C 0.57 -2.36 5.60; C -1.75 -1.69 5.60; C 0.77 2.68 5.60; C 1.93 -2.02 5.60; C -2.72 -0.68 5.60; Cu 6.28 0.69 -1.00; Cu -6.29 0.69 -1.00; Cu 3.77 2.17 -5.07; Cu -0.01 4.35 -5.07; Cu -3.78 2.17 -5.07; C 6.28 0.32 2.29; C 3.09 2.00 5.60; C 3.67 -0.34 5.60; C -3.30 1.67 5.60; C -1.56 3.35 5.60; C 0.19 -3.70 5.60; C -2.14 -3.03 5.60; C -6.50 -0.35 2.31; C 4.06 1.00 5.60; C -4.07 -1.01 5.59; Cu 5.03 -0.01 -5.07; Cu -5.04 -0.01 -5.07; Cu 1.25 0.72 -7.13; Cu -1.27 0.72 -7.13; Cu -0.01 -1.46 -7.13; C -4.66 1.33 5.59; C 4.64 -1.35 5.60; C -5.04 -0.01 5.59; Cu -0.01 2.90 -7.12; Cu 2.51 -1.46 -7.12; Cu -2.52 -1.46 -7.12; Cu 2.51 2.90 -7.12; Cu 3.77 0.72 -7.12; Cu -3.78 0.72 -7.12; C 6.38 0.33 5.60; C -6.40 -0.34 5.59; Cu 5.03 -1.46 -7.12; Cu 1.25 0.72 8.86; Cu -1.27 0.72 8.86; Cu -0.01 -1.46 8.86; Cu -0.01 1.45 -9.17; Cu 1.25 -0.73 -9.17; Cu -1.26 -0.73 -9.17; Cu -0.01 2.90 8.86; Cu 2.51 -1.46 8.86; Cu -2.52 -1.46 8.86; Cu 6.29 0.72 -7.12; Cu -6.30 0.72 -7.12; Cu 2.51 1.45 -9.17; Cu -2.52 1.45 -9.17; Cu -0.01 -2.91 -9.17; Cu 3.77 0.72 8.86; Cu -2.53 2.90 8.86; Cu 2.51 2.90 8.86; Cu -3.79 0.72 8.86; Cu 1.25 3.63 -9.17; Cu -1.27 3.63 -9.17; Cu 3.77 -0.73 -9.17; Cu -3.78 -0.73 -9.17; Cu 5.03 1.45 -9.17; Cu -5.04 1.45 -9.17; Cu -0.01 -0.01 10.88; Cu 6.29 0.72 8.86; Cu -6.30 0.72 8.86; Cu 2.51 -0.01 10.89; Cu 1.25 2.17 10.89; Cu -1.27 2.17 10.89; Cu 1.25 -2.19 10.89; Cu -2.53 -0.01 10.89; Cu -1.27 -2.19 10.89; Cu -0.01 4.35 10.89; Cu 3.77 2.17 10.89; Cu -3.79 2.17 10.89; Cu 5.03 -0.01 10.89; Cu -5.04 -0.01 10.89"}, "run_times": ["r²SCAN+rVV10 stresses of the perfect crystal, for its lattice, in our DFT code (1 atoms): 5 s on 16 vCPUs (AMD EPYC).", "relaxations with the learned potential PET-MAD, which propose the guest's sites, 3 runs (108 to 136 atoms): 107 to 317 s each on 16 vCPUs (AMD EPYC).", "r²SCAN+rVV10 relaxation in our DFT code, 17 runs (108 to 137 atoms): 105 to 981 s each on 8 vCPUs (AMD EPYC).", "r²SCAN+rVV10 single point, with a search for lower electronic states, in our DFT code, 8 runs (108 to 137 atoms): 37 to 65 s each on one H200.", "rev-vdW-DF2 stresses of the perfect crystal, for its lattice, in our DFT code (1 atoms): 6 s on 16 vCPUs (AMD EPYC).", "rev-vdW-DF2 single point, with a search for lower electronic states, in our DFT code (109 atoms): 25 s on one H100.", "rev-vdW-DF2 single point, with a search for lower electronic states, in our DFT code, 4 runs (108 to 137 atoms): 30 to 41 s each on one H200.", "RPBE+D4 stresses of the perfect crystal, for its lattice, in our DFT code (1 atoms): 6 s on 16 vCPUs (AMD EPYC).", "RPBE+D4 single point, with a search for lower electronic states, in our DFT code, 4 runs (108 to 137 atoms): 25 to 28 s each on one H200.", "r²SCAN+rVV10 single point, with a search for lower electronic states, in our DFT code, 6 runs (137 atoms): 426 to 448 s each on 16 vCPUs (AMD EPYC).", "rev-vdW-DF2 single point, with a search for lower electronic states, in our DFT code, 2 runs (136 to 137 atoms): 278 to 309 s each on 16 vCPUs (AMD EPYC).", "RPBE+D4 single point, with a search for lower electronic states, in our DFT code, 2 runs (136 to 137 atoms): 256 to 275 s each on 16 vCPUs (AMD EPYC).", "r²SCAN+rVV10 relaxation in our DFT code, 4 runs (136 to 137 atoms): 170 to 1,449 s each on 16 vCPUs (AMD EPYC, Intel Xeon).", "RPBE+D4 single point, with a search for lower electronic states, in our DFT code (136 atoms): 31 s on one H100."]}